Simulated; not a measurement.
{"step": "CoH(PF3)4* → Co(PF3)4* + H*", "covered_by": "CH3*, 8 in the cell, or 5.1 a nm²", "face": "CoSi(100)", "about": "Part of a network of reactions for the thermal atomic layer deposition of CoSi on itself. The slab was cut from the crystal at rev-vdW-DF2's lattice (a = 4.419 Å), and is 7.5 Å thick, with its lowest 50% of atoms held and Co and Si outermost. In rev-vdW-DF2 it had the lowest surface energy, by only 1 to 3%, of 29 endings of 6 low-index faces that aren't polar, each in its smallest cell, at chemical potentials midway between those of the film's equilibria with its two neighbouring solids. In rev-vdW-DF2's tests of this slab with Cl, CO and an adatom, a finer k-mesh than the energies' moved an energy of adsorption by up to 0.008 eV (0.5%), a wider cell (where the site was the same) by 0.005 eV (0.3%), and more held layers by 0.01 eV (0.7%), where the percentages are of those energies' mean size. The clean slab has no moment in rev-vdW-DF2, but r²SCAN+rVV10 has a magnetic state that is 20 meV an atom lower, which isn't used.", "method": "Plane-wave PAW DFT in our DFT code. rev-vdW-DF2 made the structures and vibrations, from starts that learned potentials proposed, and r²SCAN+rVV10, optB88-vdW and RPBE are single points on those structures. optB88-vdW is close kin to rev-vdW-DF2, so their agreement shows little. RPBE has no dispersion, so it binds large fragments too weakly, to the slab and to each other. A star marks what is adsorbed. Energies are electronic, with no zero-point energy unless they say so. PET-MAD ran with D3 dispersion. The slab is Co64Si64, with its lowest 64 atoms held, in a cell of 1.56 nm² by 27.5 Å, with a dipole correction. Its k-mesh is 2×2 shifted for structures and 2×2 shifted for energies, which are extrapolated from a Gaussian smearing of 0.2 eV. Each energy had a search for lower electronic states. rev-vdW-DF2's also tested for a magnet, and the other methods have spin only where it found one. In a bond or a structure the slab's atoms are marked (s) and the layer's (l), and z is from the slab's highest atom under the layer alone. Atoms count as bonded within 1.22 times the sum of their covalent radii plus 0.1 Å, and hollows of different stacking aren't told apart. Wavenumbers are with the slab held still, so by the reduced mass the stretch of a bond to one of its atoms is too low, by up to about half where that atom is much the lighter. The layer is held still too, so the stretch of a heavy atom's bond to one of its light atoms can be several times too low. The layer's copies are spectators, and whatever the equation names is added to them. Every structure has that same count, which stay whole on the slab but are arranged anew, and its energy is taken against the layer alone, as its own search arranged it, which needn't be the lowest way. What is added can squeeze the spectators into the rest of a small cell, which can cost more than on a wide face at this coverage. Only a metal atom that is added, bare or in a complex, may bond to spectators, and not if one of its ligands is their like. Any other bond to one counts as another species, and so as another step. Whether such a layer would form, or last at a process's temperature, isn't tested here. Each reactant and product is at its lowest found, in a cell of its own with the whole layer. But CoH(PF3)4* was sought by landing the free molecule, so a lower form may lie behind a barrier. A path may pass through such a form, and the values still count from the given one.", "the_layer_alone_in_rev-vdW-DF2": {"copies_by_their_bonds": {"C to 1 Co and 1 Si; H to 1 Co": 8}}, "search": "The learned potential PET-MAD began 18 scans and 40 guesses with the bonds half made, tried tops in 64 further arrangements of the spectators, and refined the lowest. DFT tried 3 of its lowest paths, and a lower one may exist. Moves between sites, of the spectators too, are taken to be faster than the step.", "known_errors": ["Against 15 barriers of small molecules on Ru, Rh, Ir and NiAl, derived from measurements (three are those of functionals that match molecular beams, one of them RPBE), the mean absolute error was 0.41 eV (46% of the mean size) in rev-vdW-DF2, 0.50 (55%) in r²SCAN+rVV10, 0.35 (39%) in optB88-vdW and 0.16 (18%) in RPBE. On average rev-vdW-DF2 put the 7 from the gas 0.56 eV (77%) too low, the 5 splittings on the surface 0.29 eV (31%) too low and the 3 recombinations 0.28 eV (22%) too high. In rev-vdW-DF2, 29 differences between them of over 0.2 eV (0.87 on average) were 58% off, and 86% had the right sign. So rev-vdW-DF2 missed our pass mark (0.2 eV and 25%, with differences under 50% off and 85% right in sign). RPBE met it. Trends between faces are barely tested. No measured case had a halogen, a precursor or a large ligand, or was on Mo or a silicide.", "In all 26 whole reactions that were checked against tabulated enthalpies (of metal halides, carbonyls and RuO₄), all four methods put the way from the gaseous precursor to the film too far uphill, by a mean 1.6 to 1.9 eV a molecule (47% to 57% of the mean size). Their spread doesn't show this error, and how it's shared among the steps is unknown.", "That check is of clean faces. Among spectators only two values were checked, water's binding among O on Ru and CO's barrier to burning among O on Rh (with 0.44 of a layer, against the measured 0.5), and the mean absolute error was 0.18 eV (20% of the mean size) in rev-vdW-DF2, 0.33 (37%) in r²SCAN+rVV10, 0.18 (21%) in optB88-vdW and 0.27 (30%) in RPBE. These are too few for a pass.", "A lower arrangement may exist. A fragment that is no step's reactant has seldom had such a start.", "Of 161 random states and tops on covered faces, a search twice as long from another seed found one lower by over 0.1 eV for 29 (18%), by 1.12 eV at most, and only a higher one for 25. It found one for 1 of the 2 that had none.", "In 14 random cases with no spin in the narrower cells, VASP's r²SCAN+rVV10 gave the saddles' heights over their two ends within 0.008 eV of this program's on average (1.0% of their mean size), and 0.04 eV at worst."], "outcome": "The top is a saddle that was converged on DFT's forces, with a negative curvature along its mode. DFT relaxations from its two sides gave the structures before and after it. Those could stop at 0.05 eV/Å, so either may be a shelf and no true minimum.", "top_above_the_reactants_eV": {"covered": {"rev-vdW-DF2": 0.65, "r²SCAN+rVV10": 1.01, "optB88-vdW": 0.35, "RPBE": 1.81, "range": "1.46 eV, 153% of their mean size (0.66 eV without RPBE)"}, "clean": {"rev-vdW-DF2": 0.28, "r²SCAN+rVV10": 0.32, "optB88-vdW": 0.26, "RPBE": 0.27}}, "top_above_the_free_molecule_eV": {"covered": {"rev-vdW-DF2": 0.22, "r²SCAN+rVV10": 0.48, "optB88-vdW": -0.29, "RPBE": 2.06, "range": "2.35 eV, 308% of their mean size (0.77 eV without RPBE)", "signs": "differ"}, "clean": {"rev-vdW-DF2": -0.44, "r²SCAN+rVV10": -0.51, "optB88-vdW": -0.69, "RPBE": 0.86}}, "rise_of_the_top_from_the_clean_face_eV": {"rev-vdW-DF2": 0.66, "r²SCAN+rVV10": 1.0, "optB88-vdW": 0.4, "RPBE": 1.2, "range": "0.80 eV, 98% of their mean size (0.60 eV without RPBE)", "signs": "agree"}, "rates": {"about": "By transition-state theory, at kT/h over the highest in free energy of the top and the two sides, with no tunnelling, diffusion or count of equivalent paths. Where two fragments meet, a constant is per site, and is to be multiplied by both coverages. The adsorbate's atoms vibrate harmonically on a rigid slab, with imaginary modes and those under 50 cm⁻¹ raised to that, which understates the entropy of what is loosely bound. They leave out the layer's own vibrations and the entropy of its arrangements. The products apart have no energy here, so no rise to them is counted.", "°C": [200, 300, 400], "forward": {"rev-vdW-DF2_zero_point_change_to_the_top_eV": -0.13, "rev-vdW-DF2_prefactor_over_the_top_at_300_°C_per_s": "9.4e+11", "log10_rate_constant_per_s": {"rev-vdW-DF2": [6.4, 7.4, 8.2], "r²SCAN+rVV10": [2.6, 4.3, 5.5], "optB88-vdW": [9.6, 10.0, 10.4], "RPBE": [-6.0, -2.8, -0.6], "range": [15.6, 12.8, 11.0], "range_without_RPBE": [7.0, 5.7, 4.9]}}, "from_the_gas": {"about": "Of an ideal gas that is trapped at every collision, and then either leaves or takes this step, on 15 sites a nm². It assumes a free way to where the path begins, which may be a ready hole in the layer, so the real chance may be orders of magnitude lower.", "collisions_per_site_and_s_at_10_Pa": [4000.0, 3600.0, 3300.0], "log10_chance_per_collision_if_the_way_in_is_free": {"rev-vdW-DF2": [-7.5, -7.0, -6.7], "r²SCAN+rVV10": [-10.3, -9.3, -8.6], "optB88-vdW": [-2.0, -2.5, -2.8], "RPBE": [-27.0, -23.2, -20.4], "range": [25.0, 20.7, 17.6], "range_without_RPBE": [8.3, 6.8, 5.8]}}}, "in_rev-vdW-DF2": {"apart": {"CoH(PF3)4*": "it lies clear of the slab"}, "along_the_path": {"before": {"eV_against_the_top_on_the_structures_mesh": -0.13, "parting_Co1–H18_Å": 1.52, "bonded": "it lies clear of the slab"}, "top": {"eV_against_the_top_on_the_structures_mesh": 0.0, "parting_Co1–H18_Å": 2.1, "bonded": "H to 1 Co"}, "after": {"eV_against_the_top_on_the_structures_mesh": -0.03, "parting_Co1–H18_Å": 2.79, "bonded": "H to 1 Co"}}, "at_the_top": {"bonds_to_the_slab_Å": {"H18–Co(s)": [1.67]}, "own_bonds_Å": {"Co1–P3": 2.06, "F2–P3": 1.6, "P3–F4": 1.59, "P3–F5": 1.59, "Co1–P7": 2.08, "F6–P7": 1.58, "P7–F8": 1.58, "P7–F9": 1.58, "Co1–P11": 2.06, "F10–P11": 1.6, "P11–F12": 1.59, "P11–F13": 1.58, "Co1–P15": 2.05, "F14–P15": 1.6, "P15–F16": 1.59, "P15–F17": 1.6}, "bader_charge_e": -0.6, "bader_charges_e": {"Co1": -0.0, "F2": -0.81, "P3": 2.27, "F4": -0.8, "F5": -0.81, "F6": -0.79, "P7": 2.38, "F8": -0.79, "F9": -0.79, "F10": -0.81, "P11": 2.29, "F12": -0.8, "F13": -0.82, "F14": -0.82, "P15": 2.27, "F16": -0.8, "F17": -0.81}, "work_function_eV": {"the_layer_alone": 3.96, "with_it": 5.04}, "wavenumbers_cm-1": "46i 27 29 31 36 41 48 54 55 67 67 73 79 84 87 174 179 180 207 212 216 218 222 225 287 331 337 340 341 346 349 356 359 384 390 427 467 490 498 500 507 725 746 757 766 773 785 787 791 794 823 835 837 913", "to_the_nearest_spectators_Å": ["F13–H(l) 2.26", "F5–H(l) 2.35", "F10–H(l) 2.39"], "structure_Å": "Co1 0.00 0.00 3.74; F2 -2.75 1.29 2.85; P3 -1.38 1.52 3.63; F4 -2.03 2.07 4.97; F5 -1.05 2.95 3.01; F6 0.45 0.98 6.73; P7 0.00 -0.22 5.81; F8 -1.35 -0.56 6.55; F9 0.90 -1.34 6.47; F10 2.96 -0.83 2.95; P11 2.02 0.32 3.52; F12 2.90 0.63 4.81; F13 2.60 1.51 2.64; F14 -1.98 -2.05 2.30; P15 -0.70 -1.86 3.25; F16 -1.22 -2.83 4.40; F17 0.24 -2.93 2.53; H18 0.02 0.20 1.65; Co(s) 0.35 0.48 0.03; H(l) 3.19 3.68 2.45; H(l) -0.05 4.87 2.09; H(l) 4.97 0.21 2.17"}}, "notes": ["The clean face's top is no saddle.", "In RPBE the reactant lies above the free molecule at this structure, so barriers and rates from that state mean little there."], "doubts": ["Some of these results are doubtful; see the notes after them."], "notes_on_the_results": {"doubts": ["On PET-MAD 11 of 56 starts of CoH(PF3)4* broke up, so it may split where it reaches the slab, as most of those starts put it in a ready hole in the layer. Its state is only the lowest that stayed whole."]}, "run_times": ["a search for a fragment's layers with the learned potential PET-MAD (224 atoms): 8,632 s on 16 vCPUs (AMD EPYC).", "anneals by molecular dynamics, and relaxations with a learned potential, and not DFT (160 atoms): 104 s on one shared H100.", "relaxations with a learned potential, and not DFT (160 atoms): 1 s on one shared H100.", "rev-vdW-DF2 relaxation of a slab in our DFT code, 4 runs (160 atoms): 235 to 593 s each on 16 vCPUs (Intel Xeon).", "rev-vdW-DF2 single point on a slab in our DFT code, with a search for lower electronic states, 4 runs (160 to 178 atoms): 142 to 5,183 s each on 16 vCPUs (AMD EPYC, Intel Xeon).", "a search for a fragment's poses with the learned potential PET-MAD (146 atoms): 1,573 s on 16 vCPUs (AMD EPYC).", "a search for a step's saddles with the learned potential PET-MAD, 2 runs (146 to 178 atoms): 2,160 to 3,005 s each on 16 vCPUs (AMD EPYC, Intel Xeon).", "a search for a fragment's poses among spectators with the learned potential PET-MAD (178 atoms): 881 s on 16 vCPUs (AMD EPYC).", "rev-vdW-DF2 search for a saddle and its ends in our DFT code, with the learned potential PET-MAD choosing the steps (178 atoms): 2,205 s on 16 vCPUs (AMD EPYC).", "r²SCAN+rVV10 single point on a slab in our DFT code, with a search for lower electronic states, 2 runs (160 to 178 atoms): 362 to 416 s each on 16 vCPUs (AMD EPYC, Intel Xeon).", "optB88-vdW single point on a slab in our DFT code, with a search for lower electronic states, 2 runs (160 to 178 atoms): 58 to 90 s each on 16 vCPUs (AMD EPYC).", "RPBE single point on a slab in our DFT code, with a search for lower electronic states, 2 runs (160 to 178 atoms): 51 to 75 s each on 16 vCPUs (AMD EPYC).", "rev-vdW-DF2 force constants of an adsorbate by finite differences in our DFT code, 3 runs (178 atoms): 1,134 to 3,318 s each on 16 vCPUs (AMD EPYC, Intel Xeon)."]}